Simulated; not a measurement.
{"formula": "Zr", "space_group": "P6_3/mmc", "property": "the elastic constants, and the bulk, shear and Young's moduli", "method": {"name": "small strains, starting from the crystal as relaxed in LDA", "program": "our DFT code", "run_in": "LDA", "as_run": ["Our DFT code strained the relaxed crystal, in LDA."], "in_general": "The cell is strained slightly along each independent direction, its atoms are relaxed, and the elastic constants are read from the stresses, in the ground state's own method and magnetic order. The moduli are Hill's means for a dense polycrystal at 0 K. They say how a perfect crystal gives at first, and nothing of when it yields or breaks. Our DFT code, VASP or ABINIT gives the forces and stresses, and our own scripts fit the constants to them. Outside our DFT code they also relax the atoms, and they correct VASP's stress for its cutoff."}, "notes": ["Our DFT code strained the relaxed crystal, in LDA."], "structure": {"cell": {"a": 3.146, "c": 5.085}, "sites": [["Zr", "2c", "1/3", "2/3", 0.25]], "relaxed_in": "LDA", "starting_structure": "a measured one from the Crystallography Open Database"}, "values": {"bulk_modulus_in_GPa": 104, "shear_modulus_in_GPa": 29, "Young's_modulus_in_GPa": 79}, "notes_on_the_results": {"notes": ["Elastic constants in GPa (atoms relaxed under strains of about 2%, x along a and y in the plane of a and b): C₁₁ = 148, C₁₂ = 71.1, C₁₃ = 80.9, C₃₃ = 176, C₄₄ = 18.1.", "A polycrystal, by Hill's mean: bulk modulus 104 GPa, shear modulus 28.8 GPa, Young's modulus 79.0 GPa, Poisson's ratio 0.37."]}, "run_times": {"this_calculation": ["Our DFT code, LDA relaxation in a fixed cell for the elastic constants, 2 runs (2 atoms, 10,816 k-points, 1 step): 3 to 5 s each on 4 vCPUs (AMD EPYC).", "Our DFT code, LDA relaxation in a fixed cell for the elastic constants, 2 runs (2 atoms, 10,816 k-points, 4 steps): 16 to 32 s each on 16 vCPUs.", "Together these used 13 vCPU-minutes."]}}